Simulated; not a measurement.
{"formula": "C20H12Cl2N2Pd", "space_group": "P-1", "property": "refractive index and optical absorption", "method": {"name": "r²SCAN+rVV10 by independent particles, moved to HSE06's gap, without excitons, local fields, phonons or spin–orbit coupling", "program": "dft", "known_error": "In our tests on three crystals of molecules or rare-gas atoms the refractive index was 6 to 9% too high, partly because their relaxed cells are denser than the measured ones."}, "notes": ["If this gap lies between the filled and the empty d levels of Pd, excitations within that shell can absorb light far below it.", "The onsets rest on HSE06's gap, which is too narrow in such crystals, and leave out excitons, which lower a real edge and so take back much of that error, or reverse it. In our two tests, that gap lay 0.3 and 0.4 eV above the measured edge of absorption.", "Coordinates of k are in the reciprocal axes of the conventional cell.", "The remaining notes are on the crystal's structure and ground state.", "In a crystal of molecules, the gap in r²SCAN+rVV10 was typically 35 to 45% narrower than by G₀W₀ in our tests."], "structure": {"cell": {"a": 7.304, "b": 8.323, "c": 15.015, "alpha": 80.11, "beta": 88.21, "gamma": 69.8}, "sites": [["N", "2i", 0.0296, 0.1361, 0.1905], ["N", "2i", 0.2151, 0.2086, 0.8524], ["H", "2i", 0.0341, 0.5343, 0.6958], ["H", "2i", 0.0399, 0.2719, 0.9596], ["H", "2i", 0.0486, 0.1657, 0.5334], ["H", "2i", 0.1611, 0.4101, 0.5403], ["H", "2i", 0.185, 0.4904, 0.9916], ["H", "2i", 0.2071, 0.9552, 0.43], ["H", "2i", 0.2436, 0.0468, 0.1006], ["H", "2i", 0.257, 0.4776, 0.2206], ["H", "2i", 0.4103, 0.2535, 0.119], ["H", "2i", 0.4359, 0.4452, 0.447], ["H", "2i", 0.4255, 0.6461, 0.2261], ["H", "2i", 0.4565, 0.5321, 0.8986], ["Pd", "2i", 0.0918, 0.0371, 0.8303], ["C", "2i", 0.0316, 0.3744, 0.2591], ["C", "2i", 0.0491, 0.751, 0.7515], ["C", "2i", 0.1559, 0.2989, 0.9199], ["C", "2i", 0.1673, 0.1803, 0.4916], ["C", "2i", 0.1887, 0.1412, 0.1455], ["C", "2i", 0.1957, 0.3797, 0.2119], ["C", "2i", 0.2137, 0.7638, 0.7035], ["C", "2i", 0.2318, 0.3182, 0.496], ["C", "2i", 0.2385, 0.4174, 0.9375], ["C", "2i", 0.2576, 0.0611, 0.4358], ["C", "2i", 0.2779, 0.2597, 0.1552], ["C", "2i", 0.355, 0.7695, 0.6601], ["C", "2i", 0.3624, 0.2303, 0.8], ["C", "2i", 0.3869, 0.3369, 0.4451], ["C", "2i", 0.3909, 0.4398, 0.8852], ["C", "2i", 0.416, 0.0763, 0.3844], ["C", "2i", 0.4249, 0.1303, 0.7311], ["C", "2i", 0.4542, 0.3453, 0.8161], ["C", "2i", 0.4834, 0.2158, 0.3898], ["C", "2i", 0.497, 0.0401, 0.6749], ["Cl", "2i", 0.0765, 0.7741, 0.297], ["Cl", "2i", 0.2494, 0.8524, 0.961]], "relaxed_in": "r²SCAN+rVV10", "starting_structure": "a measured one from the Crystallography Open Database"}, "values": {"refractive_index_at_long_wavelengths": 2.03, "electronic_permittivity": 4.14, "refractive_index_at_589_nm": 2.21, "refractive_index_at_589_nm_by_polarisation": {"at 54° from c": 1.72, "at 27° from b": 2.28, "at 40° from c": 2.54}, "birefringence_at_long_wavelengths": 0.626, "birefringence_at_589_nm": 0.826, "abbe_number": 6.0, "onset_of_direct_absorption_at_1_per_μm_eV": 2.86, "onset_above_band_gap_eV": 0.13, "onset_of_direct_absorption_at_10_per_μm_eV": 3.0, "direct_absorption_at_589_nm_per_μm": 0, "efficiency_of_an_ideal_solar_cell_0.5_μm_thick_by_direct_absorption_percent": 6.1}, "ground_state": {"method": "r²SCAN+rVV10", "program": "dft", "energy_above_hull_meV_per_atom": 333, "magnetic_order": "none"}, "notes_on_the_results": {"notes": ["Every transition is moved up by 0.65 eV, which makes the least direct gap 2.83 eV, as in HSE06. The band gap in HSE06 is 2.72 eV, and without phonons nothing is absorbed between the two.", "The transition across r²SCAN+rVV10's least direct gap, at the zone-boundary point k = (0, 0.5, 0.5), is weak: its Kane energy 2|p|²/m is 0.09 eV, as a mean over polarisations. That is summed over the 2 transitions within about 0.03 eV of the lowest. The first transition at that point whose mean Kane energy is 1 eV or more lies 0.43 eV higher.", "Some polarisation reaches 1 per μm at 2.84 eV, and at 3.33 eV all of them do, a spread of 0.50 eV. The first polarisation lies at 31° from b and the last at 55° from c, 82° apart.", "Up to 10 eV, the mean ε₂, smoothed by 0.1 eV, has peaks of 6.3 at 3.7 eV, 3.2 at 5.2 eV, 3.9 at 6.1 eV and 3.1 at 7.9 eV.", "Sunlight (AM1.5G) offers 3.8 mA/cm² above the band gap of 2.72 eV, of which a film 500 nm thick on a mirror, with no reflection at its front, absorbs 2.7 by direct transitions. With only the radiative loss of a perfect absorber with that gap, a film's efficiency would be 6.1%."]}, "run_times": {"this_property": ["HSE06 single point with band energies (74 atoms, 12 k-points, bands at 6 k-points): 83 s on 32 vCPUs (Intel Xeon).", "r²SCAN+rVV10 single point with independent-particle optics (74 atoms, 24 k-points, 12-point k-mesh for the optics, 337 bands, k·p interpolation between the k-points): 99 s on 16 vCPUs (Intel Xeon).", "r²SCAN+rVV10 single point with independent-particle optics (74 atoms, 24 k-points, 1 k-point for the optics, 109 empty bands): 88 s on 16 vCPUs (Intel Xeon).", "Together these used 94 vCPU-minutes."]}}